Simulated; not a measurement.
{"formula": "CuGaS2", "space_group": "I-42d", "property": "point defect", "of": {"defect": "Si on Ga's site"}, "method": {"name": "HSE06 supercell at one k-point, with the atoms held where r²SCAN left them after a search in PBEsol, and corrected for its size", "program": "VASP 6.6.1, with our DFT code for the band gap and the permittivities, and pydefect 0.10.1 for the correction", "known_error": "Twenty donors' levels were 0.13 eV from measured ones on average, but the eight deeper than 0.1 eV were 0.3 off and the worst 1.2."}, "notes": ["Charges from +1 to −1 were calculated, in a supercell of 48 atoms whose images lie 9.9 Å apart. There, at one mean-value k-point, away from Γ, VASP relaxed nine defect structures with PBEsol, and then, with r²SCAN, the best at each charge that the defect held. A relaxation stops, often at its first step in the second functional, once it is predicted to gain under 4 meV more in the first or 8 meV in the second, and that gain is counted. One that runs out of steps may have up to 50 meV left. The size correction (after Kumagai and Oba) uses a static permittivity of 9.5 to 10.2 by axis.", "Only the nearest neighbours are listed, so longer bonds may be left out.", "The remaining notes are on the crystal's structure and ground state.", "r²SCAN puts Cu's and Ag's filled d levels too high, so such a compound's gap is typically 0.6 to 1.1 eV too narrow, and can close."], "caution": "Some of these results are doubtful; see the notes after them.", "values": {"host_band_gap_eV": 2.15, "stable_charges": [1, 0], "further_charges_may_be_stable": true, "transition_levels": [{"charges": "+1/0", "above_valence_band_eV": null, "below_conduction_band_eV": null}]}, "structure": {"cell": {"a": 5.319, "c": 10.511}, "sites": [["Cu", "4a", 0, 0, 0], ["Ga", "4b", 0, 0, 0.5], ["S", "8d", 0.25, 0.25, 0.125]], "relaxed_in": "r²SCAN", "starting_structure": "a measured one from the Crystallography Open Database"}, "ground_state": {"method": "r²SCAN", "program": "our DFT code", "energy_above_hull_meV_per_atom": 0, "magnetic_order": "none"}, "notes_on_the_results": {"notes": ["VASP then ran HSE06 on three of the defect's structures and on the perfect cell, with the atoms held. Those are the states that were stable in r²SCAN or might become so, and the hybrid hasn't tested any other charge. The valence-band top is the perfect cell's highest level, moved by r²SCAN's step from its k-point to the true top, and the gap of 2.1 eV is HSE06's by our DFT code.", "As the Fermi level rises through the gap, the defect's charge goes from +1 to 0. (+1/0) isn't settled: at a charge of 0, the search for a trapped electron found only one that has at most a quarter of its orbital on any one atom, and whose depth this method can't give. It isn't known whether the defect can turn negative.", "Counting from the valence-band top, the study from r²SCAN's energies, in the same gap, has (+1/−1) unsettled at 2.12 eV.", "At a charge of +1, it has 4 S at 2.17 Å, where Ga had 4 S at 2.29 Å.", "These further numbers aren't settled. By HSE06's own states, at +1, 0 and −1, (+1/0) lies 0.19 eV inside the conduction band."]}, "run_times": {"this_property": ["Our DFT code, r²SCAN single point (8 atoms, 75 k-points): 6 s on 4 vCPUs (AMD EPYC).", "Our DFT code, HSE06 single point (8 atoms, 5×5×5 k-mesh): 29 s on 16 vCPUs (AMD EPYC).", "Our DFT code, r²SCAN single point with band energies (8 atoms, 147 k-points, bands at 4 k-points): 5 s on 4 vCPUs (AMD EPYC).", "Our DFT code, r²SCAN DFPT Γ-point phonons, permittivity and Born charges with their ground state (8 atoms, 147 k-points, 147-point k-mesh for the density and further k-points of its own for the field's response): 31 s on 16 vCPUs (AMD EPYC).", "pydefect, finite-size charge corrections, 17 runs: 2 to 3 s each on 4 vCPUs, summing to 44 s.", "Its runs, timed or not, include those on the perfect crystal, and the semilocal search for the defect's structures."]}}